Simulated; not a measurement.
{"formula": "C12H9Cl4N2O2", "space_group": "P-1", "property": "relaxed structure and formation energy", "method": {"name": "r²SCAN+rVV10", "program": "dft", "known_error": "On molecular and organic crystals with hydrogen in our tests, none with a Hubbard U, it put 14 formation energies 0.1 eV per atom below their measured enthalpies, and made volumes 5% too small, on average. Its competing phases and elements may have used any of our builds. Put on one zero, their energies agreed within 0.13 meV per atom in nine of ten, but about one magnetic run in fifty ended in another state."}, "notes": ["The hull is built from a list of measured and predicted phases of these elements, in the same method. Most of those were relaxed by a learned potential and then loosely by DFT, which in a few left the potential's cell as it was.", "The formation energy leaves out zero-point energy, which matters with so much hydrogen, and in our tests those of compounds rich in N–H bonds lay 0.06 to 0.19 eV per atom below their measured enthalpies.", "The cohesive energy is relative to free atoms, and not to free molecules.", "An organic compound can lie far above the hull and still keep, since its bonds change only over high barriers.", "The groups are judged by their atoms' distances, and leave out bonds to metals.", "A label such as C1 counts that element's sites, in the structure's order.", "The formation energy is relative to graphite, H₂ molecules, O₂ molecules, N₂ molecules and Cl₂ molecules.", "Our list of phases has no other structure of this formula, so none was compared."], "caution": "Some of these results are doubtful; see the notes after them.", "values": {"formation_energy_eV_per_atom": -0.191, "energy_above_hull_meV_per_atom": 302, "cohesive_energy_eV_per_atom": 4.81, "band_gap_eV": 0.9, "gap_is_direct": false, "least_direct_gap_eV": 0.92, "density_g_per_cm3": 1.82, "volume_Å3_per_atom": 11.15, "magnetic_order": "none", "covalent_groups_of_non_metals_per_formula_unit": {"C6H9N2": 1, "C6Cl4O2": 1}, "dimensions_of_bonding": 0, "is_polar": false, "nearest_neighbours_Å": {"H–N": 1.02, "C–H": 1.08, "C–O": 1.24, "C–N": 1.34, "C–C": 1.37, "C–Cl": 1.71}, "neighbours": {"C1 and C4": "1 H at 1.08 Å and 2 C at 1.38 to 1.41 Å (C–C–C 120 to 121°)", "C2 and C3": "1 H at 1.08 Å, 1 N at 1.34 Å and 1 C at 1.38 to 1.40 Å (N–C–C 119 to 121°)", "C5": "1 N at 1.35 Å and 2 C at 1.40 and 1.41 Å", "C6": "3 H at 1.09 Å and 1 N at 1.47 Å", "C7, C9, C10 and C12": "2 C at 1.37 to 1.46 Å (123° apart) and 1 Cl at 1.71 to 1.72 Å", "C8 and C11": "1 O at 1.24 to 1.25 Å and 2 C at 1.45 to 1.46 Å", "H1, H2, H3, H4, H5, H6 and H8": "1 C at 1.08 to 1.09 Å", "H7 and H9": "1 N at 1.02 Å, facing 1 O at 1.89 to 1.95 Å (N–H···O 161 to 179°)", "O1 and O2": "1 C at 1.24 to 1.25 Å", "N1": "3 C (2 at 1.34 and 1 at 1.47 Å)", "N2": "2 H at 1.02 Å (120° apart) and 1 C at 1.35 Å", "Cl1, Cl2, Cl3 and Cl4": "1 C at 1.71 to 1.72 Å"}, "lowest_mixture_of_other_formulas": [{"formula": "C", "share_of_atoms": 0.368}, {"formula": "NH4Cl", "space_group": "P-43m", "share_of_atoms": 0.345, "formation_energy_eV_per_atom": -0.706, "structure_is_from": "the Materials Project"}, {"formula": "NH4(HCl)3Cl", "space_group": "R3c", "share_of_atoms": 0.138, "formation_energy_eV_per_atom": -0.674, "structure_is_by_analogy": true}, {"formula": "CO2", "space_group": "Pa-3", "share_of_atoms": 0.103, "formation_energy_eV_per_atom": -1.384, "structure_is_from": "the Materials Project"}, {"formula": "C2Cl6", "space_group": "Pnma", "share_of_atoms": 0.046, "formation_energy_eV_per_atom": -0.301, "structure_is_from": "the Materials Project"}], "energy_above_that_mixture_meV_per_atom": 302}, "structure": {"cell": {"a": 6.943, "b": 9.441, "c": 10.986, "alpha": 106.99, "beta": 89.33, "gamma": 109.43}, "sites": [["C", "2i", 0.0112, 0.1918, 0.4607], ["C", "2i", 0.0349, 0.5702, 0.3419], ["C", "2i", 0.1392, 0.2526, 0.573], ["C", "2i", 0.1433, 0.7515, 0.5534], ["C", "2i", 0.1747, 0.6325, 0.4511], ["C", "2i", 0.2487, 0.4376, 0.7867], ["C", "2i", 0.2649, 0.0595, 0.9769], ["C", "2i", 0.2812, 0.9087, 0.9731], ["C", "2i", 0.2945, 0.1803, 0.0881], ["C", "2i", 0.31, 0.8921, 0.0986], ["C", "2i", 0.3505, 0.1701, 0.2111], ["C", "2i", 0.3432, 0.0142, 0.2095], ["H", "2i", 0.0385, 0.1014, 0.3835], ["H", "2i", 0.0375, 0.4722, 0.2615], ["H", "2i", 0.1659, 0.3895, 0.8586], ["H", "2i", 0.2376, 0.7953, 0.6435], ["H", "2i", 0.2651, 0.2149, 0.5887], ["H", "2i", 0.29, 0.5652, 0.8176], ["H", "2i", 0.337, 0.4807, 0.3908], ["H", "2i", 0.384, 0.4039, 0.7701], ["H", "2i", 0.4289, 0.628, 0.5387], ["O", "2i", 0.2648, 0.8017, 0.8712], ["O", "2i", 0.3868, 0.2838, 0.3117], ["N", "2i", 0.1139, 0.371, 0.6671], ["N", "2i", 0.3299, 0.5786, 0.458], ["Cl", "2i", 0.1962, 0.0751, 0.8333], ["Cl", "2i", 0.2617, 0.353, 0.0884], ["Cl", "2i", 0.2883, 0.706, 0.1], ["Cl", "2i", 0.3659, 0.9862, 0.3562]], "relaxed_in": "r²SCAN+rVV10", "before_relaxation": {"source": "a measured one from the Crystallography Open Database", "space_group": "P-1", "cell": {"a": 7.129, "b": 9.504, "c": 11.004, "alpha": 106.26, "beta": 91.62, "gamma": 106.08}, "sites": [["C", "2i", 0.0128, 0.1973, 0.4662], ["C", "2i", 0.0385, 0.5692, 0.3424], ["C", "2i", 0.1423, 0.2602, 0.576], ["C", "2i", 0.1424, 0.7503, 0.5485], ["C", "2i", 0.1762, 0.6329, 0.4506], ["C", "2i", 0.2587, 0.4518, 0.7832], ["C", "2i", 0.2643, 0.0608, 0.9761], ["C", "2i", 0.2862, 0.9125, 0.9733], ["C", "2i", 0.2921, 0.1788, 0.0857], ["C", "2i", 0.3188, 0.8971, 0.0994], ["C", "2i", 0.3461, 0.1675, 0.2094], ["C", "2i", 0.347, 0.0146, 0.2085], ["H", "2i", 0.0321, 0.1176, 0.4011], ["H", "2i", 0.0538, 0.4886, 0.2764], ["H", "2i", 0.1932, 0.4432, 0.857], ["H", "2i", 0.2267, 0.7926, 0.6241], ["H", "2i", 0.2464, 0.2219, 0.5864], ["H", "2i", 0.3164, 0.5583, 0.7904], ["H", "2i", 0.3476, 0.5069, 0.3971], ["H", "2i", 0.3597, 0.402, 0.7772], ["H", "2i", 0.4167, 0.6201, 0.5258], ["O", "2i", 0.2704, 0.8077, 0.8721], ["O", "2i", 0.3773, 0.2772, 0.3093], ["N", "2i", 0.1154, 0.3781, 0.6681], ["N", "2i", 0.3325, 0.5802, 0.4588], ["Cl", "2i", 0.1906, 0.0777, 0.8313], ["Cl", "2i", 0.2574, 0.3507, 0.0836], ["Cl", "2i", 0.3081, 0.7147, 0.1026], ["Cl", "2i", 0.3764, 0.9871, 0.3557]]}}, "measured": ["Measured at an unlisted temperature: a = 7.129 Å, b = 9.504 Å, c = 11.004 Å, α = 106.26°, β = 91.62° and γ = 106.08° (Molcanov et al., CrystEngComm, 2019; COD 7233726). The relaxed volume is 5.4% smaller. In the measured cell, the relaxed fractional coordinates put every atom but H within 0.15 Å of its measured place, and every H within 0.50 Å. A measured place of H is often rough, above all where it was found with X-rays, which hardly see H and put it too near the atom that it is bonded to."], "notes_on_the_results": {"notes": ["DFT reaches this structure both by itself and after a learned potential has taken the relaxation's first steps. No distortion of lower symmetry was looked for, except any that an order of spins or orbitals brings, so the crystal may be unstable against one.", "Its volume ends 5% smaller than in the measured structure from which it began. The calculation leaves out thermal and zero-point expansion.", "The strongest bonds, judged by their lengths, form separate C₆H₉N₂ and C₆O₂Cl₄ groups, and the shortest contact between those is H–O at 1.89 Å. Between atoms other than H it is C–O at 2.76 Å.", "No lower state came from starting with parallel spins.", "The band gap is indirect, from the zone-boundary point k = (0.5, 0, 0) to the zone-boundary point k = (0.5, −0.5, 0). The least direct gap lies at the zone-boundary point k = (0.5, −0.5, 0). Here k is in the reciprocal axes of the conventional cell.", "In our tests on crystals of molecules, so narrow a gap in r²SCAN+rVV10 was typically 25 to 40% narrower than HSE06's, which may itself be too narrow."]}, "run_times": {"relaxation_and_ground_state": ["The learned potential PET-MAD, first guess at the structure, which DFT may not use (58 atoms): 67 s on 4 vCPUs (AMD EPYC).", "r²SCAN+rVV10 single point, 5 runs (58 atoms): from 8 s (24 k-points, light settings) to 20 s (36 k-points, spin-polarised, light settings) on 16 vCPUs (AMD EPYC), summing to 79 s.", "r²SCAN+rVV10 relaxation, 8 runs (58 atoms): from 25 s (18 k-points, 12 steps) to 1.7 min (36 k-points, spin-polarised, 14 steps) on 16 vCPUs, summing to 6.5 min.", "r²SCAN+rVV10 single point with band energies, 2 runs (58 atoms, 48 k-points): 22 s (bands at 29 k-points) and 48 s (bands at 136 k-points) on 16 vCPUs (AMD EPYC).", "Together these used 2.5 vCPU-hours."]}}